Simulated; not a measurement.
{"formula": "Cs2Ba3(P2O7)2", "space_group": "P2_12_12_1", "property": "the gap and the moments in a hybrid functional", "method": {"name": "a hybrid functional, starting from the crystal as relaxed in r²SCAN", "program": "dft", "settings": {"hybrid": "r2SCANh"}, "run_in": "r²SCANh", "as_run": ["The DFT code calculated the crystal as relaxed in r²SCAN, with no atom moved, in r²SCANh, which has 10% exact exchange at every range, with the rest of exchange and correlation from r²SCAN."], "in_general": "Bands and any moments are made self-consistent in the hybrid from the ground state's magnetic order, with atoms held and without spin–orbit coupling. The less a crystal screens, the more exact exchange it needs. In our tests against 125 nonmagnetic solids' measured gaps, HSE06 was mostly nearer where PBE0 gave under 5 eV, which averaged 0.5 too wide. PBE0 was nearer above. Beyond 6.5 eV both fell short. The DFT code gives the levels and the moments, and our own scripts find the band edges among them."}, "notes": ["The DFT code calculated the crystal as relaxed in r²SCAN, with no atom moved, in r²SCANh, which has 10% exact exchange at every range, with the rest of exchange and correlation from r²SCAN."], "values": {"band_gap_by_r²SCANh_in_eV": 6.38}, "structure": {"cell": {"a": 9.017, "b": 9.641, "c": 18.807}, "sites": [["Cs", "4a", 0.0825, 0.1936, 0.127], ["Cs", "4a", 0.2288, 0.6663, 0.8285], ["Ba", "4a", 0.0644, 0.0309, 0.508], ["Ba", "4a", 0.0842, 0.1464, 0.8854], ["Ba", "4a", 0.2501, 0.6671, 0.1631], ["P", "4a", 0.0197, 0.8731, 0.0109], ["P", "4a", 0.1058, 0.9564, 0.714], ["P", "4a", 0.1195, 0.9558, 0.2951], ["P", "4a", 0.2153, 0.5902, 0.4936], ["O", "4a", 0.0034, 0.4832, 0.7254], ["O", "4a", 0.0318, 0.3076, 0.5585], ["O", "4a", 0.0361, 0.4877, 0.2299], ["O", "4a", 0.0463, 0.7649, 0.0681], ["O", "4a", 0.0886, 0.8145, 0.6809], ["O", "4a", 0.1139, 0.0735, 0.6598], ["O", "4a", 0.1162, 0.7156, 0.5045], ["O", "4a", 0.1173, 0.4655, 0.458], ["O", "4a", 0.1475, 0.9936, 0.3728], ["O", "4a", 0.1451, 0.9767, 0.0012], ["O", "4a", 0.1661, 0.3898, 0.9369], ["O", "4a", 0.1761, 0.8095, 0.2803], ["O", "4a", 0.2202, 0.4657, 0.0626], ["O", "4a", 0.2284, 0.0584, 0.2499]], "relaxed_in": "r²SCAN", "starting_structure": "a measured one from the Crystallography Open Database"}, "notes_on_the_results": {"notes": ["Band gap (r²SCANh): 6.38 eV, direct, at Γ. The valence bands are as high at the zone-boundary point k = (0, 0, 0.5), to within 0.01 eV. r²SCAN's own gap is 5.53 eV, and direct. Here k is in the reciprocal axes of the conventional cell."]}, "run_times": {"this_calculation": ["r²SCANh single point with band energies (92 atoms, 4 k-points, bands at 1 k-point): 3.4 min on 32 vCPUs (Intel Xeon)."]}}